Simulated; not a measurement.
{"formula": "NiGeTe4", "space_group": "P2/m", "property": "plasma frequency and Fermi velocity", "method": {"name": "r²SCAN+rVV10", "program": "The DFT code and BoltzTraP2 26.3.1", "known_error": "In our tests on 28 metals, its plasma frequencies missed the measured ones by 13% in the median and were mostly too high, most of all in the magnets Fe and FeSn, at 1.7 and 2.6 times the measured."}, "notes": ["BoltzTraP2 interpolated the bands from 2718 irreducible k-points. The sums over the Fermi surface are at 300 K, without spin–orbit coupling. The plasma frequency is Drude's, unscreened. All electrons are taken to have one mean free path λ, which isn't calculated. Correlations that make electrons heavier are left out."], "values": {"plasma_frequency_eV": 3.78, "rms_fermi_velocity_1e5_m_per_s": 4.9, "resistivity_times_mean_free_path_1e-16_ohm_m2": 18.1, "lowest_plasma_frequency_eV": 3.63, "highest_plasma_frequency_eV": 3.99, "resistivity_times_mean_free_path_along_best_axis_1e-16_ohm_m2": 16.1, "resistivity_times_mean_free_path_along_worst_axis_1e-16_ohm_m2": 19.3}, "structure": {"cell": {"a": 6.37, "b": 3.872, "c": 6.654, "beta": 110.89}, "sites": [["Ni", "1a", 0, 0, 0], ["Ge", "1f", 0, 0.5, 0.5], ["Te", "2m", 0.2621, 0, 0.7798], ["Te", "2n", 0.2434, 0.5, 0.2266]], "relaxed_in": "r²SCAN+rVV10", "starting_structure": "a calculated one from the Alexandria database"}, "ground_state": {"method": "r²SCAN+rVV10", "program": "dft", "energy_above_hull_meV_per_atom": 88, "magnetic_order": "none"}, "notes_on_the_results": {"notes": ["The plasma frequency is 3.99 eV at 7° from the normal to the bc plane, 3.73 along b and 3.63 at 7° from c, with a root mean square of 3.78. On their own k-mesh, these sums have 0.58 states per eV and atom at the Fermi level.", "The resistivity times λ is 16.1 × 10⁻¹⁶ Ω m² at 3° from the normal to the bc plane, 19.2 along b and 19.3 at 3° from c, with a harmonic mean of 18.1."]}, "run_times": {"this_property": ["r²SCAN+rVV10 single point with band energies, 8 runs (6 atoms, 288 k-points): from 5 s (bands at 144 k-points) to 26 s (bands at 1,359 k-points) on 16 vCPUs, summing to 2.0 min.", "BoltzTraP2, band interpolation and Boltzmann transport, 4 runs (6 atoms, 6 bands): from 6 s (144 irreducible k-points) to 54 s (2,718 irreducible k-points) on 4 vCPUs (AMD EPYC), summing to 75 s.", "Together these used 37 vCPU-minutes."]}}